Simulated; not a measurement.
{"formula": "C6H14N2", "space_group": "P2_1/c", "property": "spin–orbit splittings at the band edges", "method": {"name": "r²SCAN with spin–orbit coupling", "program": "dft", "known_error": "In our tests on 11 semiconductors with no atom heavier than tellurium, r²SCAN's split-off energies were typically 5% under the measured ones (in Carrier and Wei, arXiv:cond-mat/0403409), while its gaps are usually too narrow, and its spin splittings have had only one test against measurement (Sakano et al., arXiv:1205.3005)."}, "notes": ["The bands, and so the gap, were made self-consistent with spin–orbit coupling, with no atom moved.", "The crystal has an inversion, which with time reversal keeps every level twofold, so no band's spins are split.", "Coordinates of k are in the reciprocal axes of the conventional cell.", "The remaining notes are on the crystal's structure and ground state.", "In a crystal of molecules, the gap in r²SCAN+rVV10 was typically 35 to 45% narrower than by G₀W₀ in our tests."], "caution": "The crystal's structure or ground state is in some doubt; see the notes after the results.", "structure": {"cell": {"a": 5.717, "b": 10.753, "c": 5.405, "beta": 98.48}, "sites": [["C", "4e", 0.0583, 0.1143, 0.3981], ["C", "4e", 0.2129, 0.0543, 0.6171], ["C", "4e", 0.3314, 0.6372, 0.3233], ["H", "4e", 0.0743, 0.2156, 0.4112], ["H", "4e", 0.1201, 0.0852, 0.2221], ["H", "4e", 0.1619, 0.0907, 0.7933], ["H", "4e", 0.2808, 0.603, 0.5011], ["H", "4e", 0.3086, 0.7381, 0.3186], ["H", "4e", 0.3985, 0.0788, 0.6146], ["H", "4e", 0.5178, 0.615, 0.3235], ["N", "4e", 0.1891, 0.5806, 0.1077]], "relaxed_in": "r²SCAN+rVV10", "starting_structure": "a measured one from the Crystallography Open Database"}, "values": {"r²SCAN_gap_without_the_coupling_eV": 4.94, "r²SCAN_gap_with_the_coupling_eV": 4.94, "valence_top_at": "near k = (0, 0.04, 0.48)", "conduction_bottom_at": "near k = (0.08, 0.02, 0.41)", "valence_spin_splitting_meV": 0, "valence_spin_splitting_coefficient_α_eV_Å": 0, "conduction_spin_splitting_meV": 0, "conduction_spin_splitting_coefficient_α_eV_Å": 0}, "ground_state": {"method": "r²SCAN+rVV10", "program": "dft", "energy_above_hull_meV_per_atom": 122, "magnetic_order": "none"}, "notes_on_the_results": {"notes": ["Without the coupling, neither edge is a threefold level that lies clear of the other bands, so no split-off energy is given.", "The remaining notes are on the crystal's structure and ground state.", "Its volume ends 9% smaller and its cell's c ends 6% shorter than in the measured structure from which it began. The calculation leaves out thermal and zero-point expansion.", "Learned potentials relaxed some other structures of this formula and put them higher, and DFT didn't calculate them, so one may still be lower."]}, "run_times": {"this_property": ["r²SCAN single point (44 atoms, 32 k-points): 13 s on 4 vCPUs (Intel Xeon).", "r²SCAN single point (44 atoms, 112 k-points): 9 s on 16 vCPUs (AMD EPYC).", "r²SCAN single point with band energies, 3 runs (44 atoms, 32 k-points): from 6 s (bands at 10 k-points) to 10 s (bands at 96 k-points) on 16 vCPUs (AMD EPYC), summing to 23 s.", "r²SCAN+SOC single point with band energies (44 atoms, 32 k-points, with a search for the band edges over many further k-points): 18 s on 16 vCPUs (AMD EPYC).", "Together these used 14 vCPU-minutes."]}}